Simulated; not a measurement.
{"material": "amorphous SiO₂/largely crystalline HfO₂ with an oxide layer of 75% Na and 25% Ti", "family": "dipole layers between amorphous silica and largely crystalline hafnia", "design": {"dopant": "Ti", "codopant": "Na", "share": 75}, "added_cations_1e14_per_cm2": {"Na": 5.44, "Ti": 1.81}, "method": "Learned potentials made this structure. NEP89 quenched the two films, and PET-MAD relaxed them, and then, with every mass set to 25 u, melted the middle of the stack at 5000 K, held it at 3200 K for 4.5 ps, cooled it to 1400 K in 9 ps and then to 100 K, and relaxed it. r²SCAN at 500 eV (PAW, Γ point, dipole correction) then relaxed it for up to 12 steps, towards 0.12 eV/Å. Atoms tagged 0 stayed where the potentials put them, and those tagged 2 moved as one body. The undoped stacks' and crystalline oxides' values were calculated beforehand in the DFT code, with the same PAW files. A threshold shift is the vacuum step of a blank, which is the same stack with a layer of HfO₂, less this stack's.", "check_against_measurements": "This method missed its check: for six elements, differences between mean shifts were 0.32 V off, where 0.25 was allowed and predicting no change gives 0.44. That supports a large change's direction, and not its size. The other quantities are unchecked. No measured shift was compared for Na. Measured with Ti alone, in other stacks: about +0.25 V for 1 nm of its oxide (Maeng et al., Applied Physics Letters 96, 082905, 2010).", "limits": "There is no silicon channel, gate metal or fixed charge, and the layer was put at the interface by hand. The potentials have no explicit long-range electrostatics. PET-MAD's energies favour large dipoles more than r²SCAN's do, so it probably exaggerates differences between layers. The slab's free faces can set its gap. The melt's height is fixed by an assumed volume for each oxide, which the added thickness mostly repeats.", "note": "This is one small glass. Its step scatters from glass to glass by 0.6 to 1.2 V, depending on the layer, so only the mean of many is a prediction. A state's shares are as the DFT code divides it among the atoms, and another division would give other shares.", "zero_of_the_shifts": "The blank only adds HfO₂ to HfO₂, which should shift nothing, yet its vacuum step lies 0.26 ± 0.05 V from that of the stack with no layer, for an unknown cause. So the zero of these shifts is unsure by about that much, and those from the blank were mostly more negative than the measured ones.", "threshold_shift_of_all_cells_V": {"mean": -1.309, "standard_error": 0.075, "cells": 128, "mean_from_the_stack_with_no_layer": -1.045}, "r2SCAN": {"vacuum_step_hafnia_less_silica_eV": 0.986, "slab_gap_eV": 3.372, "highest_filled_state_shares": {"O": 0.95, "Si": 0.0, "Hf": 0.04, "Na": 0.0, "Ti": 0.0}, "lowest_empty_state_shares": {"O": 0.69, "Si": 0.25, "Hf": 0.0, "Na": 0.05, "Ti": 0.01}, "threshold_shift_V": -2.414, "largest_force_left_eV_per_angstrom": 0.053, "dopants": {"Na": {"effective_coordination_number": 4.39, "oxygen_bond_angstrom": 2.401, "share_of_its_oxygens_on_Si": 0.54, "share_of_its_oxygens_on_Hf": 0.58}, "Ti": {"effective_coordination_number": 4.49, "oxygen_bond_angstrom": 1.87, "share_of_its_oxygens_on_Si": 0.2, "share_of_its_oxygens_on_Hf": 0.8}}, "Si_O_Si_bridges": 42, "oxygens_on_one_Si": 12, "O_O_bonds": 0}, "structure_from_the_learned_potentials": {"cell_angstrom": [10.5, 10.5, 28.0], "elements": "O Si Si Si O O O Si O O O Si Si O Si O Si Si Si O Si O O Si O O O Si Si O O O O O Si O O Si O O Si O O O O Si O O Si O O O O Si O Si O O O Si Si O O Si O O O O O O O O O O O O O O O Hf O O O Hf O O O Hf O O Hf O Hf O O O O Hf O O O Hf O O Hf O O Hf Hf Hf O O O Hf O Hf O O O O O Hf Hf Hf Hf O O O Hf Hf O O Hf O O O Hf Hf Hf O Hf O O O O Na O Na Ti O O O Na O Na Na Na Ti O", "tags": "001111000001101110010001101001100011101001111100110101001111100011011110122121111112121212212111211222211221211221212212121221111222122211212221111111111111111", "positions_angstrom": [[3.377, 3.662, 5.681], [4.443, 4.417, 6.664], [7.434, 6.94, 8.588], [6.876, 5.341, 16.037], [0.01, 8.229, 11.974], [1.94, 6.456, 11.553], [4.053, 10.207, 8.129], [3.452, 9.07, 7.126], [10.32, 10.194, 5.494], [0.429, 7.787, 6.777], [9.6, 4.135, 6.992], [5.347, 0.888, 14.415], [4.788, 0.112, 9.516], [0.727, 4.237, 5.037], [5.408, 4.865, 11.903], [4.038, 9.856, 10.739], [3.186, 6.742, 12.632], [1.226, 7.245, 8.126], [0.24, 4.218, 8.111], [9.728, 5.907, 11.146], [5.361, 7.169, 6.609], [0.87, 9.965, 7.949], [9.397, 2.346, 5.003], [8.972, 8.666, 12.272], [3.328, 8.364, 12.841], [4.699, 8.564, 6.222], [0.868, 1.234, 9.726], [9.644, 3.925, 5.405], [10.428, 0.563, 8.624], [3.034, 5.936, 13.989], [8.991, 0.205, 9.224], [4.219, 6.012, 6.542], [7.773, 5.666, 7.636], [6.551, 6.678, 5.617], [3.526, 9.934, 12.317], [4.707, 1.726, 9.606], [10.499, 3.659, 9.598], [0.819, 9.331, 6.449], [4.952, 4.006, 13.132], [2.749, 7.837, 7.964], [1.814, 3.294, 5.883], [8.217, 8.354, 8.537], [2.216, 0.293, 12.561], [8.164, 5.151, 15.176], [7.078, 4.996, 12.04], [0.488, 6.991, 11.058], [6.019, 4.172, 6.272], [0.948, 5.666, 8.222], [7.865, 9.628, 9.528], [6.351, 10.163, 9.375], [9.992, 1.498, 7.371], [9.173, 9.74, 13.405], [1.41, 1.772, 5.473], [4.069, 3.205, 9.628], [2.364, 9.515, 5.998], [7.235, 5.285, 6.127], [5.4, 10.294, 15.596], [2.572, 3.209, 10.211], [0.676, 7.674, 9.59], [1.025, 2.672, 10.484], [8.132, 6.128, 11.513], [4.112, 3.984, 8.189], [5.928, 7.349, 8.137], [10.37, 1.303, 5.789], [7.39, 6.497, 10.117], [0.681, 2.58, 12.011], [1.483, 3.366, 7.481], [8.09, 9.234, 11.06], [4.755, 0.102, 13.114], [8.15, 7.296, 12.64], [5.067, 4.183, 10.467], [8.346, 4.826, 5.01], [1.434, 0.329, 15.397], [3.415, 5.345, 21.179], [10.414, 0.094, 21.176], [8.652, 1.46, 19.396], [6.914, 7.872, 20.989], [3.327, 9.495, 17.251], [3.325, 6.737, 17.403], [5.028, 0.292, 17.534], [5.082, 1.44, 19.326], [1.666, 1.518, 19.278], [3.388, 1.517, 17.348], [10.415, 3.871, 22.565], [5.398, 9.126, 18.636], [8.663, 2.578, 22.936], [8.664, 3.889, 18.864], [1.665, 1.208, 21.459], [10.39, 1.615, 17.394], [5.164, 7.83, 22.944], [3.415, 3.87, 22.562], [5.153, 6.686, 19.334], [5.166, 1.207, 21.459], [9.719, 1.962, 14.277], [1.672, 6.723, 19.368], [1.78, 4.132, 19.19], [3.413, 2.619, 20.975], [8.808, 0.343, 17.699], [5.068, 3.966, 19.095], [1.668, 5.018, 22.996], [3.415, 0.092, 21.173], [8.665, 6.463, 21.476], [1.664, 2.577, 22.93], [5.322, 5.454, 15.511], [3.377, 8.178, 18.839], [8.665, 10.274, 22.993], [10.416, 5.347, 21.183], [6.997, 7.786, 18.9], [10.414, 9.127, 22.571], [1.216, 1.559, 13.821], [8.398, 9.178, 18.731], [5.165, 2.576, 22.931], [10.407, 2.623, 20.978], [10.481, 8.071, 18.818], [5.165, 5.016, 22.994], [1.646, 0.26, 17.459], [10.406, 7.874, 20.99], [8.662, 7.831, 22.951], [4.596, 2.217, 14.917], [6.913, 2.62, 20.976], [8.364, 10.284, 15.817], [8.664, 1.21, 21.461], [6.959, 2.852, 18.837], [5.167, 6.459, 21.472], [6.916, 3.87, 22.564], [10.445, 9.556, 17.393], [3.312, 4.265, 17.014], [0.415, 6.884, 17.25], [3.756, 4.044, 14.829], [3.415, 9.126, 22.568], [6.917, 5.346, 21.181], [1.666, 10.273, 22.99], [10.469, 3.02, 18.833], [5.164, 10.272, 22.991], [1.662, 7.831, 22.943], [8.667, 5.018, 22.997], [4.904, 5.41, 17.73], [3.355, 2.812, 18.88], [6.915, 9.125, 22.57], [0.398, 4.324, 17.21], [1.665, 6.46, 21.473], [6.916, 0.092, 21.176], [3.412, 7.87, 20.988], [8.733, 6.764, 19.354], [1.682, 9.263, 19.102], [10.481, 8.824, 15.309], [6.85, 1.342, 13.893], [9.067, 5.557, 17.464], [8.485, 0.666, 14.336], [6.598, 4.131, 17.132], [1.992, 3.236, 14.464], [6.912, 1.309, 17.48], [7.338, 3.524, 13.775], [4.575, 6.294, 11.809], [4.114, 6.456, 9.525], [10.332, 4.158, 15.05], [3.955, 8.19, 15.424], [1.664, 5.504, 17.804], [6.802, 6.623, 17.154]]}, "structure_after_r2SCAN": {"cell_angstrom": [10.5, 10.5, 28.0], "elements": "O Si Si Si O O O Si O O O Si Si O Si O Si Si Si O Si O O Si O O O Si Si O O O O O Si O O Si O O Si O O O O Si O O Si O O O O Si O Si O O O Si Si O O Si O O O O O O O O O O O O O O O Hf O O O Hf O O O Hf O O Hf O Hf O O O O Hf O O O Hf O O Hf O O Hf Hf Hf O O O Hf O Hf O O O O O Hf Hf Hf Hf O O O Hf Hf O O Hf O O O Hf Hf Hf O Hf O O O O Na O Na Ti O O O Na O Na Na Na Ti O", "tags": "001111000001101110010001101001100011101001111100110101001111100011011110122121111112121212212111211222211221211221212212121221111222122211212221111111111111111", "positions_angstrom": [[3.377, 3.662, 5.681], [4.443, 4.417, 6.664], [7.426, 6.926, 8.609], [6.891, 5.622, 16.139], [-0.087, 8.316, 11.93], [1.924, 6.592, 11.615], [4.053, 10.207, 8.129], [3.452, 9.07, 7.126], [10.32, 10.194, 5.494], [0.429, 7.787, 6.777], [9.6, 4.135, 6.992], [5.352, 1.056, 14.509], [4.791, 0.151, 9.518], [0.727, 4.237, 5.037], [5.368, 4.919, 11.95], [4.076, 9.972, 10.795], [3.197, 6.858, 12.677], [1.226, 7.245, 8.126], [0.24, 4.218, 8.111], [9.724, 5.938, 11.169], [5.361, 7.169, 6.609], [0.87, 9.965, 7.949], [9.397, 2.346, 5.003], [8.879, 8.686, 12.32], [3.374, 8.474, 12.862], [4.699, 8.564, 6.222], [0.846, 1.253, 9.73], [9.644, 3.925, 5.405], [10.428, 0.563, 8.624], [3.038, 6.071, 14.04], [8.996, 0.18, 9.218], [4.219, 6.012, 6.542], [7.773, 5.666, 7.636], [6.551, 6.678, 5.617], [3.538, 10.054, 12.376], [4.723, 1.766, 9.568], [10.473, 3.659, 9.586], [0.819, 9.331, 6.449], [4.886, 4.123, 13.201], [2.749, 7.837, 7.964], [1.814, 3.294, 5.883], [8.206, 8.342, 8.586], [2.195, 0.368, 12.592], [8.167, 5.371, 15.265], [7.047, 4.992, 12.062], [0.459, 7.059, 11.088], [6.019, 4.172, 6.272], [0.948, 5.666, 8.222], [7.847, 9.637, 9.557], [6.347, 10.19, 9.34], [9.992, 1.498, 7.371], [9.023, 9.675, 13.531], [1.41, 1.772, 5.473], [4.063, 3.232, 9.643], [2.364, 9.515, 5.998], [7.235, 5.285, 6.127], [5.421, 10.494, 15.712], [2.554, 3.226, 10.171], [0.673, 7.676, 9.585], [1.014, 2.695, 10.49], [8.115, 6.108, 11.532], [4.112, 3.984, 8.189], [5.928, 7.349, 8.137], [10.37, 1.303, 5.789], [7.373, 6.446, 10.12], [0.713, 2.655, 12.019], [1.483, 3.366, 7.481], [8.004, 9.296, 11.109], [4.712, 0.263, 13.222], [8.085, 7.294, 12.628], [5.014, 4.224, 10.511], [8.346, 4.826, 5.01], [1.47, 0.523, 15.483], [3.441, 5.678, 21.296], [10.44, 0.426, 21.293], [8.692, 1.779, 19.495], [6.94, 8.205, 21.106], [3.348, 9.802, 17.375], [3.345, 7.041, 17.509], [5.051, 0.603, 17.651], [5.102, 1.754, 19.43], [1.673, 1.842, 19.381], [3.409, 1.824, 17.457], [10.441, 4.204, 22.682], [5.414, 9.443, 18.754], [8.689, 2.91, 23.053], [8.679, 4.206, 18.983], [1.69, 1.54, 21.576], [10.406, 1.966, 17.459], [5.189, 8.162, 23.062], [3.441, 4.202, 22.679], [5.175, 6.998, 19.428], [5.192, 1.539, 21.576], [9.756, 1.996, 14.251], [1.682, 7.05, 19.477], [1.818, 4.466, 19.29], [3.439, 2.951, 21.092], [8.823, 0.683, 17.793], [5.078, 4.286, 19.203], [1.694, 5.35, 23.113], [3.44, 0.424, 21.29], [8.69, 6.796, 21.593], [1.69, 2.91, 23.047], [5.346, 5.673, 15.579], [3.404, 8.487, 18.96], [8.691, 10.606, 23.11], [10.441, 5.68, 21.3], [7.013, 8.1, 19.021], [10.439, 9.459, 22.688], [1.255, 1.681, 13.886], [8.382, 9.509, 18.81], [5.19, 2.908, 23.048], [10.433, 2.955, 21.095], [10.478, 8.411, 18.954], [5.191, 5.349, 23.112], [1.673, 0.556, 17.596], [10.431, 8.206, 21.107], [8.688, 8.163, 23.068], [4.646, 2.411, 15.027], [6.939, 2.953, 21.093], [8.387, 10.543, 15.919], [8.69, 1.543, 21.578], [6.976, 3.169, 18.958], [5.192, 6.791, 21.59], [6.942, 4.202, 22.681], [10.456, 9.902, 17.543], [3.346, 4.545, 17.082], [0.421, 7.243, 17.371], [3.73, 4.221, 14.963], [3.44, 9.458, 22.685], [6.942, 5.678, 21.298], [1.692, 10.605, 23.107], [10.484, 3.337, 18.953], [5.189, 10.605, 23.108], [1.688, 8.163, 23.06], [8.692, 5.351, 23.114], [4.921, 5.708, 17.832], [3.372, 3.12, 19.0], [6.94, 9.457, 22.688], [0.398, 4.664, 17.344], [1.69, 6.792, 21.59], [6.941, 0.425, 21.293], [3.438, 8.203, 21.105], [8.752, 7.1, 19.459], [1.71, 9.586, 19.219], [10.499, 8.983, 15.538], [6.845, 1.48, 13.937], [9.078, 5.888, 17.585], [8.475, 0.746, 14.359], [6.63, 4.432, 17.259], [1.997, 3.369, 14.55], [6.928, 1.626, 17.58], [7.121, 3.701, 14.024], [4.563, 6.368, 11.825], [4.128, 6.491, 9.582], [10.21, 4.072, 15.328], [4.038, 8.457, 15.581], [1.666, 5.847, 17.919], [6.803, 6.926, 17.224]]}, "run_times": ["melt and quench of 2 cells with the learned potential PET-MAD, 64 runs (159 atoms): 2,550 to 6,234 s each on 4 vCPUs (AMD EPYC, Intel Xeon).", "r²SCAN relaxation, 128 runs (159 atoms): 99 to 938 s each on 16 vCPUs (AMD EPYC, Intel Xeon).", "HSE06 single point, 4 runs (159 atoms): 542 to 815 s each on 16 vCPUs (AMD EPYC, Intel Xeon)."]}